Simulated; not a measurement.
{"formula": "InSe", "space_group": "P-6m2", "property": "point defect", "of": {"defect": "Se vacancy", "site": ["Se", "2i", "2/3", "1/3", 0.158]}, "method": {"name": "DD-RSH-CAM supercell at one k-point, with the atoms held where r²SCAN+rVV10 left them after a search in PBEsol, and corrected for its size", "program": "VASP 6.6.1, with our DFT code for the band gap and the permittivities, and pydefect 0.10.1 for the correction", "known_error": "Seven anion vacancies' levels were 0.2 eV from measured ones on average."}, "caution": "Some of these results are doubtful; see the notes after them.", "values": {"stable_charges": null, "transition_levels": null}, "structure": {"cell": {"a": 4.019, "c": 16.836}, "sites": [["In", "2g", 0, 0, 0.0827], ["In", "2h", "1/3", "2/3", 0.4173], ["Se", "2g", 0, 0, 0.342], ["Se", "2i", "2/3", "1/3", 0.158]], "relaxed_in": "r²SCAN+rVV10", "starting_structure": "a calculated one from the Materials Project"}, "ground_state": {"method": "r²SCAN+rVV10", "program": "our DFT code", "energy_above_hull_meV_per_atom": 0, "magnetic_order": "none"}, "notes_on_the_results": {"notes": ["Charges from +2 to −2 were calculated, in a supercell of 56 atoms whose images lie 10.6 Å apart. There, at one mean-value k-point, away from Γ, VASP relaxed 16 defect structures with PBEsol, and then, with r²SCAN+rVV10, the best at each charge that the defect held. A relaxation stops, often at its first step in the second functional, once it is predicted to gain under 4 meV more in the first or 8 meV in the second, and that gain is counted. One that runs out of steps may have up to 50 meV left. The size correction (after Kumagai and Oba) uses a static permittivity taken as 7.6 to 10.7 by axis. In our DFT code's perturbation theory with r²SCAN a polar vibration is too near zero in frequency to fix the permittivity, and that vibration is taken as real and very soft. Of two sites it is on the one that is lowest at a charge of 0, by 0.00 eV in PBEsol. Its other charges were started only there, and on another site its levels may differ.", "VASP then ran DD-RSH-CAM on five of the defect's structures and on the perfect cell, with the atoms held. Those are the states that were stable in r²SCAN or might become so, and the hybrid hasn't tested any other charge. The valence-band top is the perfect cell's highest level, moved by r²SCAN's step from its k-point to the true top, and the gap of 1.5 eV is DD-RSH-CAM's by our DFT code. DD-RSH-CAM's share of exact exchange falls from 100% at short range to 14% at long range, which is the inverse of the crystal's electronic permittivity, and is half way between at 0.4 Å.", "Its levels in DD-RSH-CAM aren't settled, since at a charge of +1 a carrier has a wide orbital, which in so small a cell gains up to 0.2 eV too much by exchange with itself.", "Counting from the valence-band top, the study from r²SCAN+rVV10's energies, in HSE06's gap of 1.1 eV, has (0/−1) at 1.03 eV. That puts (0/−1) 0.12 eV below HSE06's conduction-band bottom.", "These further numbers aren't settled. By DD-RSH-CAM's own states, at +2, +1, 0, −1 and −2, (+1/0) lies 0.03 eV above the valence-band top, and (0/−1) lies 0.12 eV below the conduction-band bottom. The energy of so spread a hole depends on the cell. At its one k-point, the perfect crystal's highest filled level lies 0.60 eV below the valence-band top, and the hole gains up to 0.21 eV by exchange with itself.", "The remaining notes are on the crystal's structure and ground state.", "At its size, the gap in r²SCAN+rVV10 is typically 20 to 40% too narrow, by our tests, and can be under half the real one."]}, "run_times": {"this_property": ["Our DFT code, r²SCAN DFPT permittivity and Born charges with their ground state (8 atoms, 128 k-points, 128-point k-mesh for the density and further k-points of its own for the field's response): 21 s on 16 vCPUs (AMD EPYC).", "Our DFT code, RPA@r²SCAN dielectric matrix at one q-point with its ground state (8 atoms, 4 k-points, 982 empty bands, 150 eV screening cutoff): 11 s on 16 vCPUs (AMD EPYC).", "Our DFT code, DD-RSH-CAM single point (8 atoms, 98 k-points): 49 s on 16 vCPUs (AMD EPYC).", "Our DFT code, r²SCAN single point, 2 runs (8 atoms): 5 s (72 k-points) and 11 s (243 k-points) on 4 vCPUs (AMD EPYC).", "Our DFT code, r²SCAN single point with band energies, 3 runs (8 atoms): from 10 s (128 k-points, bands at 3 k-points) to 23 s (128 k-points, bands at 78 k-points) on 4 vCPUs (AMD EPYC), summing to 44 s.", "Our DFT code, HSE06 single point (8 atoms, 98 k-points): 39 s on 16 vCPUs (AMD EPYC).", "Our DFT code, r²SCAN DFPT Γ-point phonons, permittivity and Born charges with their ground state (8 atoms, 128 k-points, 128-point k-mesh for the density and further k-points of its own for the field's response): 47 s on 16 vCPUs (AMD EPYC).", "pydefect, finite-size charge corrections, 20 runs: 2 to 3 s each on 4 vCPUs, summing to 43 s.", "Its runs, timed or not, include those on the perfect crystal, and the semilocal search for the defect's structures."]}}